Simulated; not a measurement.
{"formula": "NH3", "space_group": "P2_13", "property": "effective masses", "method": {"name": "r²SCAN+rVV10 without spin–orbit coupling or phonons, as the bare bands' conductivity masses, averaged over each edge's carriers at 300 K", "program": "The DFT code and BoltzTraP2 26.3.1"}, "notes": ["The distance to the next band is the least at one k-point, among the states within 0.1 eV of the edge.", "A density-of-states mass gives the effective density of states at 300 K, and can lie under the conductivity mass where a band isn't parabolic.", "The remaining notes are on the crystal's structure and ground state.", "One of its competing phases is an azide, and r²SCAN makes azides too stable beside N₂. So an azide can seem stable though the real one would release energy by giving off N₂.", "In a crystal of molecules, the gap in r²SCAN+rVV10 was typically 35 to 45% narrower than by G₀W₀ in our tests."], "caution": "Some of these results are doubtful; see the notes after them.", "values": {"electron_mass_mₑ": 0.51, "electron_density_of_states_mass_mₑ": 0.5, "effective_density_of_conduction_states_at_300_K_per_cm3": 9e+18, "conduction_bottom_at": "Γ", "distance_to_the_next_conduction_band_eV": 2.58, "hole_mass_mₑ": 5.8, "hole_density_of_states_mass_mₑ": 5.0, "effective_density_of_valence_states_at_300_K_per_cm3": 2.8e+20, "valence_top_at": "Γ", "distance_to_the_next_valence_band_eV": 0.14}, "structure": {"cell": {"a": 4.889}, "sites": [["N", "4a", 0.0338, 0.0338, 0.0338], ["H", "12b", -0.1405, 0.1336, 0.9781]], "relaxed_in": "r²SCAN+rVV10", "starting_structure": "a calculated one from the Materials Project"}, "ground_state": {"method": "r²SCAN+rVV10", "program": "dft", "energy_above_hull_meV_per_atom": 0, "magnetic_order": "none"}, "notes_on_the_results": {"notes": ["The remaining notes are on the crystal's structure and ground state.", "The crystal's relaxation moved far from the starting structure."], "on_the_method": {"known_error": "We have no test on crystals of molecules or on bands as narrow as its holes', whose masses depend strongly on the functional, and whose real carriers often hop as small polarons."}}, "run_times": {"this_property": ["r²SCAN+rVV10 single point with band energies, 3 runs (16 atoms, 5×5×5 k-mesh): from 5 s (bands at 53 k-points) to 7 s (bands at 35 k-points) on 4 vCPUs (Intel Xeon), summing to 17 s.", "r²SCAN+rVV10 single point with band energies, 2 runs (16 atoms, 5×5×5 k-mesh, bands at 320 k-points): 5 to 9 s each on 16 vCPUs (Intel Xeon).", "BoltzTraP2, band interpolation and Boltzmann transport (16 atoms, 5 bands, 100 irreducible k-points): 5 s on 4 vCPUs (Intel Xeon).", "Together these used 5.2 vCPU-minutes."]}}